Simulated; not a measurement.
{"formula": "CuI", "space_group": "F-43m", "property": "the elastic constants, and the bulk, shear and Young's moduli, in a hybrid", "method": {"name": "small strains in a hybrid, starting from the crystal as relaxed in r²SCAN0", "program": "dft", "run_in": "r²SCAN0", "as_run": ["The DFT code strained the relaxed crystal in r²SCAN0. Its stresses are corrected for a coarse k-mesh by runs of r²SCAN."], "in_general": "The crystal is strained slightly along each independent direction, in the hybrid that relaxed it and its own magnetic order. Each cell's atoms are relaxed on a coarse k-mesh, and r²SCAN's change of stress on a fine one corrects for that, except in a magnetic or correlated insulator, or where a strain nearly closes r²SCAN's gap. The moduli are Hill's means at 0 K. The DFT code relaxes the crystal and each strained cell's atoms, and gives the stresses. Our own scripts combine them and fit the constants."}, "notes": ["The DFT code strained the relaxed crystal in r²SCAN0. Its stresses are corrected for a coarse k-mesh by runs of r²SCAN."], "structure": {"cell": {"a": 6.061}, "sites": [["Cu", "4a", 0, 0, 0], ["I", "4c", 0.25, 0.25, 0.25]], "relaxed_in": "r²SCAN0", "starting_structure": "a measured one from the Crystallography Open Database"}, "values": {"bulk_modulus_in_GPa": 40, "shear_modulus_in_GPa": 15, "Young's_modulus_in_GPa": 39}, "notes_on_the_results": {"notes": ["Elastic constants in GPa (atoms relaxed under strains of about 1%): C₁₁ = 51.1, C₁₂ = 34.2, C₄₄ = 21.1.", "A polycrystal, by Hill's mean: bulk modulus 39.8 GPa, shear modulus 14.6 GPa, Young's modulus 39.1 GPa, Poisson's ratio 0.34.", "Held at the hybrid's lattice and not its own, and with its atoms relaxed, r²SCAN gives a bulk modulus of 39.7 GPa and a shear modulus of 15.8 GPa."]}, "run_times": {"this_calculation": ["r²SCAN relaxation in a fixed cell for the elastic constants, 3 runs (2 atoms, 7×7×7 k-mesh): from 4 s (1 step) to 17 s (3 steps) on 4 vCPUs (AMD EPYC), summing to 38 s.", "r²SCAN0 relaxation in a fixed cell for the elastic constants, 2 runs (2 atoms, 5×5×5 k-mesh, 2 steps): 25 to 26 s each on 16 vCPUs (Intel Xeon).", "r²SCAN single point for the elastic constants, 4 runs (2 atoms): from 2 s (5×5×5 k-mesh) to 3 s (7×7×7 k-mesh) on 4 vCPUs (AMD EPYC), summing to 10 s.", "Together these used 17 vCPU-minutes."]}}